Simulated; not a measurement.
{"material": "amorphous Mo₇₂Ti₁₆Y₁₂", "nominal_atomic_percent": {"Mo": 72.0, "Ti": 16.0, "Y": 12.0}, "how_its_cells_were_made": "The learned potential PET-MAD-S 1.6 cooled 6 melts of about 100 atoms (starting temperature 1900 to 2200 K) at 15 to 18 K/ps, with its pressure corrected to DFT's, to 45% of their starting temperature, and then to 300 K in a few ps. VASP, in r²SCAN at one k-point, without spin, then relaxed each glass's atoms and volume at 0 K. So fast a quench leaves more disorder than a real glass has, and the composition may really crystallise or unmix.", "cell": "Number 1 of 6. One cell's values scatter about the glass's.", "atoms_in_the_cell": {"Mo": 72, "Ti": 16, "Y": 12}, "structure": {"method": "A learned potential's quench, relaxed in r²SCAN by VASP.", "cubic_cell_side_angstrom": 12.142, "positions_angstrom": {"Mo": [[5.58, 3.68, 11.92], [2.35, 9.9, 8.86], [3.39, 4.18, 3.99], [7.07, 6.5, 7.76], [4.76, 1.4, 7.42], [2.3, 1.9, 7.91], [1.2, 3.76, 5.91], [1.31, 2.61, 3.47], [4.47, 11.32, 8.53], [10.04, 6.99, 8.48], [2.45, 7.31, 8.2], [8.61, 10.51, 11.44], [10.63, 8.43, 6.44], [7.61, 10.17, 1.85], [6.61, 3.51, 2.57], [6.5, 11.08, 7.03], [5.29, 8.38, 2.67], [8.04, 3.73, 0.04], [4.6, 5.98, 7.81], [8.65, 6.39, 0.07], [4.51, 3.57, 9.01], [7.04, 10.85, 9.56], [10.26, 2.35, 0.51], [9.93, 2.56, 10.08], [9.21, 5.43, 6.62], [2.6, 6.34, 5.62], [9.95, 9.84, 9.16], [12.13, 6.2, 6.48], [9.98, 1.04, 5.59], [1.36, 0.1, 9.43], [12.05, 10.55, 2.35], [6.43, 5.47, 10.18], [10.87, 6.65, 1.87], [1.95, 8.16, 10.96], [4.94, 11.83, 5.05], [11.58, 3.93, 2.08], [6.85, 8.33, 0.16], [8.24, 7.76, 5.65], [9.37, 11.42, 3.33], [10.93, 3.53, 5.05], [9.16, 0.07, 8.41], [11.68, 1.74, 7.95], [0.28, 7.99, 4.16], [11.26, 4.35, 8.3], [1.81, 12.0, 3.6], [4.94, 10.88, 2.73], [11.36, 1.01, 3.19], [6.29, 5.88, 1.1], [10.19, 6.12, 4.35], [7.88, 9.06, 7.82], [5.68, 2.62, 4.85], [11.84, 11.2, 7.72], [0.13, 8.56, 8.74], [6.96, 9.6, 4.31], [7.11, 0.68, 3.98], [0.42, 6.1, 9.75], [6.74, 3.95, 7.33], [0.45, 1.14, 5.68], [9.09, 2.13, 2.79], [11.07, 7.45, 11.28], [0.72, 8.32, 1.57], [10.85, 0.38, 10.41], [1.32, 8.93, 6.37], [10.09, 11.94, 0.89], [8.86, 4.79, 2.41], [3.01, 7.17, 3.23], [8.25, 7.83, 10.16], [9.21, 2.83, 7.54], [3.97, 3.89, 6.44], [2.02, 3.77, 1.29], [3.99, 5.19, 1.8], [9.9, 8.91, 3.75]], "Ti": [[10.81, 4.85, 11.71], [8.05, 7.44, 2.66], [0.8, 5.46, 3.6], [9.06, 10.75, 6.0], [2.65, 9.64, 4.07], [3.1, 1.64, 5.22], [3.71, 7.78, 0.73], [2.53, 10.29, 1.43], [2.01, 4.7, 8.15], [2.45, 11.4, 6.57], [9.87, 9.04, 1.04], [11.86, 10.65, 5.02], [8.26, 3.49, 4.98], [7.39, 1.27, 6.56], [8.77, 4.84, 9.59], [1.17, 6.02, 0.57]], "Y": [[7.18, 0.86, 0.76], [4.67, 8.72, 6.27], [4.17, 1.61, 2.2], [0.95, 0.92, 0.74], [0.06, 10.29, 11.32], [6.96, 1.86, 9.71], [5.12, 8.34, 9.62], [5.97, 5.89, 4.62], [0.88, 3.12, 10.58], [4.91, 10.58, 11.83], [3.47, 5.56, 10.83], [3.78, 1.35, 10.76]]}}, "density": {"method": "The volume that VASP's r²SCAN gave after the learned potential's quench.", "known_error": "Against 31 measured amorphous metals it was 3% high on average, and its root-mean-square error in a change was 9%.", "g_per_cm3": 8.11}, "resistivity": {"method": "Calculated by the Kubo–Greenwood formula, in r²SCAN without spin, by our plane-wave PAW DFT code, at 500 eV on a shifted 3×3×3 mesh. The formula's delta function is broadened to a half-width of 0.1 eV at 1/e of its height. The conductivity is averaged over the axes. The structure is VASP's relaxed one, with no thermal motion, so the temperature enters only by the Fermi function. Spin–orbit coupling, localisation beyond the cell, and a real sample's impurities, voids and surfaces are left out.", "known_error": "It narrowly missed our bar on 93 measured amorphous metals with under 40% of Mn, Fe and Co. It was about 10% low on average, and the root-mean-square error of the logarithm was 26% (32% among films), against 53% for one constant. By a split made afterwards, the 71 that are based on transition metals give 21% against 28%, with 83% of clearly different pairs in the right order, where our bar is 85%. All ten that measure over 300 µΩ cm came out at 0.4 to 0.7 of that. Only one of the 93 held nitrogen, and none was a boride or phosphide of an early transition metal.", "at_300_k_microohm_cm": 131.0, "at_other_broadenings_microohm_cm": {"0.05 eV": 132.0, "0.2 eV": 128.0, "0.4 eV": 125.0}, "notes_on_the_results": {"cautions": ["Among the checked alloys that were calculated at 100 to 200 µΩ cm, one constant did as well as this method (22%), so a small difference from another such alloy may not be real."]}}, "density_of_states": {"method": "Our sums over the same levels, in r²SCAN without spin, by our plane-wave PAW DFT code, each broadened by exp(−x²/s²) with s = 0.15 eV, and counting both spins.", "known_error": "It wasn't checked against measurements. A measured Sommerfeld coefficient is larger than the bare one, by the electrons' coupling to vibrations and spins.", "at_the_fermi_level_per_ev_and_atom": 0.92}, "run_times": ["r²SCAN ground state and Kubo–Greenwood sums in our DFT code (100 atoms): 382 s on 16 vCPUs (AMD EPYC)."]}